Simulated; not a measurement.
{"series": "The electrode's outermost Ti site at interface 1, in a stack of monoclinic HfO₂(001) between TiN(111) electrodes, by what takes it", "what_changes": "what takes it", "about": "These values are gathered from the members' own records, and the series may have further members that aren't given here. A pair of members is compared in the methods that have both. The methods disagree on it if two put it in opposite orders, each by more than any stated margin, and it's otherwise too close to tell if one is within that margin. Signs are counted likewise. A percentage is null where the mean size is within the margin. Agreement between methods doesn't show that they're right.", "quantities": [{"quantity": "the formation energy at the electrode's Fermi level, with atoms from their elements, in eV", "methods_and_checks": ["Plane-wave PAW DFT, with waves that fade out about a cutoff of 510 eV and end at 561, a shifted 2×2×1 k-mesh and 0.2 eV of Gaussian smearing, extrapolated to none. The meta-GGA r²SCAN relaxed all the atoms, and so did the screened hybrid HSE06 for a defect that was put over 3.5 Å into the oxide. The other values, with the meta-GGA LAK's and the GGA PBEsol's, are single points on r²SCAN's structures. Each functional's last run had a search for lower electronic states, and a free spin unless a note says otherwise. A hybrid gives the oxide the widest gap of these, and is the least suited to the metal. Against 10 measured barriers for electrons, in stacks with stoichiometric interfaces, HSE06 was 1.34 eV off on average (42% of their size), mostly too low. That failed our check, as it did no better between like cases than predicting no change. Against 8 measured barriers for electrons, in stacks with oxidised interfaces, HSE06 was 0.80 eV off on average (25% of their size), mostly too low. That failed our check, as it did no better between like cases than predicting no change. A defect's shift of the barrier had the measured sign in 9 of 9 cases in HSE06, as a median over sites, though 7 of those medians were under 0.1 eV. No formation energy or size of a shift was checked. The cell is neutral, so any charge on the defect comes from the electrodes, whose Fermi level sets it. Every value is for this cell's 6.3 × 10¹³ defects per cm², with no correction to a lone defect. Inside the oxide that density favours smaller charges, lowers a positive defect's levels and raises a negative one's. No value has vibrations or temperature. The site lies in the electrode's outer plane at interface 1, where Ti139 had three N, one Hf and one O."], "members": [{"member": "Al", "note": "In PBEsol the oxide's inner atoms hold a little charge at the Fermi level, in the tails of the electrode's states or in states of their own. In HSE06 the spins of far atoms differ from the clean stack's, which adds noise to that energy.", "HSE06": 1.34, "LAK": 1.21, "r²SCAN": 1.32, "PBEsol": 1.43}, {"member": "a vacancy", "note": "In r²SCAN Hf162 has left its own site and taken the Ti's, so the values include that move, and the vacancy is no longer at the place given. In PBEsol the oxide's inner atoms hold a little charge at the Fermi level, in the tails of the electrode's states or in states of their own.", "LAK": 1.64, "r²SCAN": 2.05, "PBEsol": 2.18}], "agreement": {"margin": 0.05, "all methods": {"on_each_member's_sign": {"agree": 2, "disagree": 0}, "on_each_pair's_order": {"agree": 1, "disagree": 0}}, "r²SCAN against LAK": {"on_each_member's_sign": {"agree": 2, "disagree": 0}, "on_each_pair's_order": {"agree": 1, "disagree": 0}, "mean_difference": 0.26, "mean_absolute_difference_as_percent_of_the_mean_size": 18.2, "mean_absolute_difference_in_changes_between_members_as_percent_of_their_mean_size": 69.8}, "PBEsol against LAK": {"on_each_member's_sign": {"agree": 2, "disagree": 0}, "on_each_pair's_order": {"agree": 1, "disagree": 0}, "mean_difference": 0.38, "mean_absolute_difference_as_percent_of_the_mean_size": 26.7, "mean_absolute_difference_in_changes_between_members_as_percent_of_their_mean_size": 74.4}}}, {"quantity": "the shift of the electron barrier at the nearer interface, in eV", "methods_and_checks": ["Plane-wave PAW DFT, with waves that fade out about a cutoff of 510 eV and end at 561, a shifted 2×2×1 k-mesh and 0.2 eV of Gaussian smearing, extrapolated to none. The meta-GGA r²SCAN relaxed all the atoms, and so did the screened hybrid HSE06 for a defect that was put over 3.5 Å into the oxide. The other values, with the meta-GGA LAK's and the GGA PBEsol's, are single points on r²SCAN's structures. Each functional's last run had a search for lower electronic states, and a free spin unless a note says otherwise. A hybrid gives the oxide the widest gap of these, and is the least suited to the metal. Against 10 measured barriers for electrons, in stacks with stoichiometric interfaces, HSE06 was 1.34 eV off on average (42% of their size), mostly too low. That failed our check, as it did no better between like cases than predicting no change. Against 8 measured barriers for electrons, in stacks with oxidised interfaces, HSE06 was 0.80 eV off on average (25% of their size), mostly too low. That failed our check, as it did no better between like cases than predicting no change. A defect's shift of the barrier had the measured sign in 9 of 9 cases in HSE06, as a median over sites, though 7 of those medians were under 0.1 eV. No formation energy or size of a shift was checked. The cell is neutral, so any charge on the defect comes from the electrodes, whose Fermi level sets it. Every value is for this cell's 6.3 × 10¹³ defects per cm², with no correction to a lone defect. Inside the oxide that density favours smaller charges, lowers a positive defect's levels and raises a negative one's. No value has vibrations or temperature. The site lies in the electrode's outer plane at interface 1, where Ti139 had three N, one Hf and one O."], "members": [{"member": "Al", "note": "In PBEsol the oxide's inner atoms hold a little charge at the Fermi level, in the tails of the electrode's states or in states of their own. In HSE06 the spins of far atoms differ from the clean stack's, which adds noise to that energy.", "HSE06": -0.01, "LAK": -0.01, "r²SCAN": -0.01, "PBEsol": -0.01}, {"member": "a vacancy", "note": "In r²SCAN Hf162 has left its own site and taken the Ti's, so the values include that move, and the vacancy is no longer at the place given. In PBEsol the oxide's inner atoms hold a little charge at the Fermi level, in the tails of the electrode's states or in states of their own.", "LAK": 0.26, "r²SCAN": 0.25, "PBEsol": 0.23}], "agreement": {"margin": 0.02, "all methods": {"on_each_member's_sign": {"agree": 1, "disagree": 0, "too_close_to_tell": 1}, "on_each_pair's_order": {"agree": 1, "disagree": 0}}, "r²SCAN against LAK": {"on_each_member's_sign": {"agree": 1, "disagree": 0, "too_close_to_tell": 1}, "on_each_pair's_order": {"agree": 1, "disagree": 0}, "mean_difference": -0.005, "mean_absolute_difference_as_percent_of_the_mean_size": 3.7, "mean_absolute_difference_in_changes_between_members_as_percent_of_their_mean_size": 3.7}, "PBEsol against LAK": {"on_each_member's_sign": {"agree": 1, "disagree": 0, "too_close_to_tell": 1}, "on_each_pair's_order": {"agree": 1, "disagree": 0}, "mean_difference": -0.015, "mean_absolute_difference_as_percent_of_the_mean_size": 11.1, "mean_absolute_difference_in_changes_between_members_as_percent_of_their_mean_size": 11.1}}}]}